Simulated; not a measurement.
{"formula": "(ClF2)(AsF6)", "space_group": "C2/c", "property": "effective masses", "method": {"name": "r²SCAN+rVV10 without spin–orbit coupling or phonons, as the bare bands' conductivity masses, averaged over each edge's carriers at 300 K", "program": "The DFT code and BoltzTraP2 26.3.1"}, "notes": ["A carrier's mass is the harmonic mean over directions.", "The distance to the next band is the least at one k-point, among the states within 0.1 eV of the edge.", "A density-of-states mass gives the effective density of states at 300 K, and can lie under the conductivity mass where a band isn't parabolic.", "Coordinates of k are in the reciprocal axes of the conventional cell.", "The remaining notes are on the crystal's structure and ground state.", "In a crystal of molecules, the gap in r²SCAN+rVV10 was typically 35 to 45% narrower than by G₀W₀ in our tests."], "structure": {"cell": {"a": 8.063, "b": 7.701, "c": 9.719, "beta": 113.72}, "sites": [["As", "4a", 0, 0, 0], ["Cl", "4e", 0, 0.3474, 0.25], ["F", "8f", 0.0783, 0.1616, 0.6325], ["F", "8f", 0.071, 0.4858, 0.1658], ["F", "8f", 0.1178, 0.1573, 0.1398], ["F", "8f", 0.19, 0.025, 0.4618]], "relaxed_in": "r²SCAN+rVV10", "starting_structure": "a calculated one from the Materials Project"}, "values": {"electron_mass_mₑ": 7.5, "electron_masses_by_direction_mₑ": {"along b": 4.2, "at 13° from c": 7.7, "at 13° from the normal to the bc plane": 30}, "electron_density_of_states_mass_mₑ": 10, "effective_density_of_conduction_states_at_300_K_per_cm3": 8.3e+20, "conduction_bottom_at": "near k = (0.54, 0, −0.75)", "distance_to_the_next_conduction_band_eV": 0.0, "hole_mass_mₑ": 17, "hole_masses_by_direction_mₑ": {"at 6° from [101]": 15, "at 6° from [10−1]": 16, "along b": 20}, "hole_density_of_states_mass_mₑ": 15, "effective_density_of_valence_states_at_300_K_per_cm3": 1.5e+21, "valence_top_at": "near k = (0, 0.3, 0)", "distance_to_the_next_valence_band_eV": 0.0}, "ground_state": {"method": "r²SCAN+rVV10", "program": "dft", "energy_above_hull_meV_per_atom": 0, "magnetic_order": "none"}, "notes_on_the_results": {"on_the_method": {"known_error": "We have no test on crystals of molecules or on bands as narrow as its electrons' and holes', whose masses depend strongly on the functional, and whose real carriers often hop as small polarons."}}, "run_times": {"this_property": ["r²SCAN+rVV10 single point with band energies, 5 runs (20 atoms, 36 k-points): from 7 s (bands at 32 k-points) to 28 s (bands at 320 k-points) on 16 vCPUs (AMD EPYC), summing to 84 s.", "r²SCAN+rVV10 single point with band energies (20 atoms, 36 k-points, bands at 2 k-points): 11 s on 4 vCPUs (AMD EPYC).", "BoltzTraP2, band interpolation and Boltzmann transport (20 atoms, 6 bands, 350 irreducible k-points): 4 s on 4 vCPUs (Intel Xeon).", "Together these used 23 vCPU-minutes."]}}